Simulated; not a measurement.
{"material": "amorphous Ga₅₇In₄₃ oxide", "family": "amorphous oxide semiconductors", "design": {"base": "Ga", "second": "In", "second_percent": 43, "third": null, "third_percent": 0, "fourth": null, "fourth_percent": 0}, "nominal_atomic_percent": {"Ga": 22.8, "In": 17.2, "O": 60.0}, "method": "One cell of this glass, which learned potentials quenched from the melt and DFT then relaxed. One cell's values scatter about the glass's. Springs kept the hot anions from pairing. So fast a quench leaves more disorder than a real glass has, and the composition may really crystallise or unmix. VASP then calculated the cells in r²SCAN+rVV10 at one k-point, without spin. A cell counts as relaxed if no force is over 0.15 eV/Å. A learned potential proposes how the ions follow a strain or a field, and directions in which it slides are pinned. That can leave one cell's modulus a fifth too high. The moduli are Voigt's averages, an upper bound. Neighbours are counted within 1.32 times the cation's usual distance to its three nearest anions, and their means are over the cations. The mean bond length averages each kind of bond's median. The formation energy is from the elements' crystals and molecules, whose runs had their own cutoff and k-meshes, with no correction. The electrons' responses are plain r²SCAN's. The spectrum is of independent electrons on a finer mesh, with the empty bands raised by HSE06's shift. Tauc's line is fitted where α is 30,000 to 200,000 per cm, and no gap is given where it ends well below the cells' lowest transitions. The index is at 633 nm, from ε∞ in a finite field, with that spectrum's dispersion.", "check_against_measurements": {"summary": "Against measurements on dense films and bulk glasses of oxides and oxynitrides, this method's mean error, and its root-mean-square error in a change, were: density 1% low and 5% (45 cases); Young's modulus 18% low and 21% (29 cases); index 1% high and 3% (34 cases); dielectric constant κ 3% low and 37% (76 cases); Tauc gap 13% low and 23% (31 cases, and 1 with no value). Over amorphous materials of all sorts, they were 1% high and 2% for 50 bond lengths, and 1% high and 13% for 53 coordination numbers. No formation energy or thermal conductivity was compared.", "properties": {"density": {"bar": "met", "least_change_taken_as_resolved": "12%"}, "Young's modulus": {"bar": "missed, with an error in a change of 21% (23% among films), against a bar of 11% and 64% for predicting no change", "least_change_taken_as_resolved": "26%"}, "refractive index": {"bar": "missed, with an error in a change of 4.1% among films, against a bar of 3.5% and 19% for predicting no change", "least_change_taken_as_resolved": "7%"}, "dielectric constant κ": {"bar": "missed, with an error in a change of 37% (45% among films), against a bar of 15% and 90% for predicting no change", "least_change_taken_as_resolved": "57%"}, "mean bond length": {"bar": "missed, with an error in a change of 2.7% among films, against a bar of 2% and 22% for predicting no change", "least_change_taken_as_resolved": "4%"}, "mean coordination number": {"bar": "missed, with an error in a change of 13% (15% among films), against a bar of 10% and 69% for predicting no change", "least_change_taken_as_resolved": "17%"}}}, "atoms_in_the_cell": {"Ga": 23, "In": 17, "O": 60}, "density_g_per_cm3": 6.073, "youngs_modulus_gpa": 123.77, "mean_coordination": 5.075, "mean_bond_length_angstrom": 2.025, "formation_energy_ev_per_atom": -1.904, "bulk_modulus_gpa": 114.76, "shear_modulus_gpa": 46.874, "failures": [], "structure_from_the_learned_potential": {"cubic_cell_side_angstrom": 10.738, "positions_angstrom": {"Ga": [[5.546, 9.305, 5.298], [7.409, 6.829, 6.442], [1.648, 1.868, 0.486], [7.552, 1.79, 7.728], [10.565, 0.577, 7.568], [8.05, 10.475, 1.333], [0.139, 3.14, 4.984], [4.339, 7.354, 7.629], [9.556, 5.792, 3.638], [7.105, 6.5, 9.278], [0.306, 0.119, 2.792], [2.968, 1.228, 7.401], [10.617, 9.9, 10.469], [7.275, 2.43, 10.473], [2.597, 9.598, 9.787], [4.108, 4.393, 2.902], [4.334, 7.295, 3.131], [9.868, 5.286, 7.047], [1.326, 8.126, 2.911], [5.765, 1.478, 3.99], [1.777, 3.669, 7.917], [3.6, 9.943, 2.355], [8.031, 8.447, 3.687]], "In": [[6.945, 5.382, 1.527], [1.294, 4.806, 1.711], [7.567, 3.819, 5.072], [2.154, 5.911, 5.487], [4.928, 0.85, 10.028], [9.744, 7.375, 0.919], [7.843, 9.547, 8.831], [4.868, 7.692, 0.145], [9.644, 4.263, 10.069], [2.436, 9.522, 5.527], [10.283, 8.259, 6.211], [1.496, 6.53, 9.187], [4.232, 4.14, 10.516], [8.489, 0.385, 4.799], [2.852, 1.836, 3.855], [9.228, 2.76, 2.427], [4.9, 4.099, 6.431]], "O": [[1.632, 1.275, 2.218], [3.618, 5.807, 6.937], [8.332, 6.027, 10.687], [3.085, 0.76, 5.628], [6.576, 0.406, 8.503], [8.486, 2.644, 9.097], [8.533, 7.089, 2.608], [9.53, 9.322, 4.469], [7.393, 9.974, 2.933], [3.448, 7.783, 9.236], [4.432, 0.821, 2.858], [7.578, 2.036, 3.781], [6.096, 7.103, 7.756], [4.422, 9.01, 3.849], [0.369, 6.507, 2.698], [5.685, 2.81, 9.689], [10.557, 4.109, 3.399], [8.282, 5.767, 7.901], [2.98, 8.043, 2.016], [9.558, 0.782, 1.764], [9.457, 3.772, 5.968], [0.067, 4.368, 8.371], [9.711, 10.596, 9.004], [6.399, 5.382, 5.66], [8.212, 3.562, 0.824], [2.532, 4.733, 9.277], [3.261, 5.31, 1.306], [6.565, 2.771, 6.575], [10.465, 1.443, 4.255], [5.651, 5.745, 10.247], [1.492, 3.983, 5.95], [6.835, 0.8, 0.494], [0.622, 6.622, 7.176], [1.199, 1.801, 7.765], [4.755, 3.03, 4.448], [5.482, 3.923, 1.802], [3.554, 2.951, 7.543], [3.537, 10.712, 8.603], [0.755, 9.893, 6.752], [5.722, 7.127, 1.98], [6.836, 8.021, 5.023], [8.463, 8.395, 7.215], [3.833, 5.861, 4.099], [8.949, 0.988, 6.723], [0.331, 3.194, 0.647], [0.259, 5.927, 0.067], [8.096, 4.656, 3.222], [9.304, 6.422, 5.392], [1.465, 7.749, 4.815], [1.027, 8.532, 9.795], [8.907, 9.219, 0.204], [6.678, 8.26, 9.983], [6.309, 0.211, 5.268], [1.354, 0.239, 10.418], [4.172, 8.777, 6.456], [4.014, 9.834, 0.431], [2.413, 3.716, 3.228], [3.34, 2.215, 10.719], [0.191, 9.145, 1.792], [1.913, 9.965, 3.518]]}}, "structure_relaxed_by_dft": {"cubic_cell_side_angstrom": 10.728, "positions_angstrom": {"Ga": [[5.553, 9.325, 5.33], [7.403, 6.825, 6.441], [1.643, 1.86, 0.475], [7.552, 1.786, 7.716], [10.558, 0.566, 7.572], [8.018, 10.461, 1.325], [0.126, 3.114, 4.993], [4.318, 7.352, 7.634], [9.557, 5.779, 3.635], [7.081, 6.505, 9.286], [0.309, 0.106, 2.792], [2.969, 1.226, 7.381], [10.587, 9.889, 10.475], [7.259, 2.441, 10.463], [2.58, 9.578, 9.772], [4.123, 4.41, 2.898], [4.388, 7.321, 3.183], [9.855, 5.279, 7.04], [1.357, 8.101, 2.891], [5.772, 1.491, 3.962], [1.782, 3.664, 7.914], [3.605, 9.955, 2.344], [8.009, 8.43, 3.671]], "In": [[6.947, 5.382, 1.53], [1.305, 4.788, 1.702], [7.55, 3.813, 5.05], [2.153, 5.88, 5.449], [4.923, 0.846, 9.992], [9.748, 7.364, 0.907], [7.815, 9.524, 8.832], [4.824, 7.671, 0.19], [9.626, 4.26, 10.053], [2.445, 9.512, 5.508], [10.279, 8.252, 6.196], [1.48, 6.513, 9.17], [4.232, 4.129, 10.505], [8.483, 0.381, 4.791], [2.855, 1.864, 3.849], [9.239, 2.745, 2.4], [4.905, 4.11, 6.443]], "O": [[1.633, 1.288, 2.223], [3.597, 5.807, 6.925], [8.328, 6.034, 10.675], [3.072, 0.768, 5.602], [6.558, 0.4, 8.487], [8.489, 2.636, 9.091], [8.549, 7.081, 2.596], [9.524, 9.309, 4.447], [7.356, 9.962, 2.929], [3.423, 7.774, 9.244], [4.429, 0.849, 2.839], [7.593, 2.029, 3.749], [6.08, 7.089, 7.756], [4.419, 9.047, 3.873], [0.4, 6.48, 2.707], [5.678, 2.821, 9.651], [10.549, 4.084, 3.398], [8.271, 5.759, 7.91], [3.031, 8.021, 2.011], [9.551, 0.761, 1.742], [9.434, 3.762, 5.966], [0.069, 4.365, 8.37], [9.681, 10.586, 9.006], [6.396, 5.385, 5.653], [8.201, 3.572, 0.824], [2.535, 4.726, 9.28], [3.269, 5.305, 1.294], [6.564, 2.787, 6.577], [10.459, 1.414, 4.251], [5.633, 5.745, 10.263], [1.482, 3.97, 5.949], [6.803, 0.812, 0.5], [0.616, 6.615, 7.164], [1.2, 1.798, 7.764], [4.767, 3.049, 4.444], [5.495, 3.906, 1.802], [3.563, 2.95, 7.534], [3.528, 10.695, 8.587], [0.768, 9.879, 6.747], [5.757, 7.13, 2.008], [6.81, 8.009, 5.01], [8.451, 8.394, 7.2], [3.856, 5.867, 4.108], [8.951, 0.987, 6.706], [0.312, 3.178, 0.65], [0.262, 5.904, 0.075], [8.089, 4.655, 3.215], [9.294, 6.419, 5.389], [1.479, 7.734, 4.807], [0.992, 8.507, 9.784], [8.87, 9.191, 0.209], [6.619, 8.267, 9.987], [6.315, 0.244, 5.276], [1.347, 0.226, 10.408], [4.169, 8.791, 6.476], [4.004, 9.836, 0.425], [2.412, 3.756, 3.258], [3.34, 2.207, 10.7], [0.203, 9.122, 1.771], [1.92, 9.942, 3.494]]}}, "run_times": ["melt and quench on the learned potential PET-MAD-S 1.6 (with VASP's single points, to correct its pressure), 6 runs (100 atoms): 2,013 to 3,460 s each on 16 vCPUs (AMD EPYC, Intel Xeon).", "r²SCAN+rVV10 relaxation in VASP, 6 runs (100 atoms): 1,928 to 6,054 s each on 16 vCPUs (AMD EPYC, Intel Xeon).", "r²SCAN response to a field in VASP, 4 runs (100 atoms): 1,358 to 2,849 s each on 16 vCPUs (AMD EPYC, Intel Xeon).", "r²SCAN+rVV10 force constants in VASP, 4 runs (100 atoms): 1,203 to 1,585 s each on 16 vCPUs (AMD EPYC, Intel Xeon).", "r²SCAN+rVV10 elastic constants in VASP, 6 runs (100 atoms): 2,190 to 3,897 s each on 16 vCPUs (AMD EPYC, Intel Xeon).", "HSE06 levels in VASP, 4 runs (100 atoms): 200 to 420 s each on 16 vCPUs (AMD EPYC).", "r²SCAN optical spectrum in VASP, 4 runs (100 atoms): 1,215 to 3,037 s each on 16 vCPUs (AMD EPYC)."]}